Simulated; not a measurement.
{"property": "capture of carriers at a defect's level", "host": "diamond", "formula": "C", "space_group": "Fd-3m", "defect": "F on a site of C", "symbol": "F_C", "level": "(-1/-2)", "series": ["Capture at the levels of F_C in diamond", "Capture at the (-1/-2) level of F_C in diamond, alone and with a neighbouring defect", "Capture at the (-1/-2) level of defects on a site of C in diamond", "Capture at the (-1/-2) level of F on a group-IV site, in several hosts"], "method": "Every value is calculated by DFT, and not measured, in our plane-wave PAW DFT code. Each is under its method's name: the screened hybrid HSE06; DD-r²SCAN, which is r²SCAN with a share of 1/ε∞ = 0.173 of unscreened exact exchange; the middle-range hybrid HISS; or plain r²SCAN, whose gap is too narrow. The cell has 216 sites, on r²SCAN's lattice, with a shifted 2×2×2 k-mesh and smooth cutoffs centred on 510 eV (HSE06 and HISS) and 570 eV (DD-r²SCAN and r²SCAN). Each charge's start came from a search of many sites, shapes and spins in r²SCAN and HSE06. HSE06 relaxed those starts. To find two states that a downhill path joins, one charge's structure is then given the other charge and relaxed. Each method relaxed both states at those spins, and followed each along the line through the minima, with closed shells kept unpolarised. Lower electronic states were searched for at both minima's structures, and not at the other points. The points take a looser SCF tolerance than the default, which moved a test's energy by under 0.2 meV. Where the carrier leaves its orbital on the defect, the difference of the two curves is extended as a straight line. Levels have Kumagai and Oba's correction (Phys. Rev. B 89, 195205), and count from that method's own band edges. Cross-sections follow Alkauskas, Yan and Van de Walle (Phys. Rev. B 90, 075202), on each method's anharmonic curves. All take HSE06's electron–phonon coupling with the bands within 26 meV of the edge, uncorrected for the cell's charge, and a point charge's Sommerfeld factor at HSE06's harmonic mean mass. That analysis is by our own code. There is no spin–orbit coupling, dispersion term, vibrational entropy or narrowing of the gap by vibrations.", "lab_check": {"result": "This kind missed most of the marks that were set before it was compared with measurements. Only its levels passed. The figures are HSE06's, mostly for Si, Ge and GaN, and no gate oxide or silicon nitride was checked.", "levels": "Passed in HSE06 and DD-r²SCAN, and missed in the other two. 55 of 57 were found, and missed by 0.13 eV on average (10% of the gap), and by up to 0.67. DD-r²SCAN's missed by 0.13, HISS's by 0.18 and r²SCAN's by 0.28. Differences within a host missed by 0.14 eV, which is 90% of their mean size, though those over 0.2 eV had the right sign in 93% of pairs. The only three in oxides (Ga₂O₃ and ZnO) were all about 0.4 eV too shallow (34 to 71% of their depth). HSE06's gaps of GaN and AlN are 8% too narrow, and the other hybrids' 5 to 16% too wide. Oxides' gaps may be further off.", "relaxation_energies": "Missed. 20 were too large by 0.17 eV on average (53% of the measured mean), as an offset and not a factor, and the other hybrids' were larger still. In GaN about 0.07 eV of that comes from how the measured ones are defined. Changes within a host were good to 28%, and those over 0.1 eV had the right sign in 96% of pairs. Ten phonon energies were 37% too low, largely as they leave out the ions beyond the cell.", "light": "Missed. All 16 energies were too low, by 0.45 eV on average (17%; DD-r²SCAN's missed by 12% and HISS's by 11%) and by up to 1.3 in ZnO, though changes over 0.2 eV within a host all had the right sign. Ten widths in GaN were within 11% on average, but their order was unreliable.", "cross_sections": "Missed badly. 30 of 44 got a value. The 16 that release under three times their relaxation energy were off by a median factor of 10, and by up to 10⁵. The other 14 were off by a median factor of about 6,000, and by up to 10¹⁰ or more, nearly all too low, as were all 7 at attractive centres.", "barriers": "Missed. The cross-sections' own had a value for only 11, which missed by 0.02 eV on average, or as much as their size. Of the 16 classical barriers on the curves, 8 were under 0.1 eV, and the rest were 0.12 to 2.3 eV. So a high barrier or a small cross-section here doesn't show that the real capture is slow."}, "known_error": "A random sample, of 69 levels of 25 defects, was repeated in HSE06 in a cell about twice as large, at one k-point. In gaps over 2 eV the levels moved by 0.3% of the gap on average, the relaxation energies by 1.5% of their mean and the barriers by 5% of theirs. In narrower gaps those were 1.3%, 7% and 27%, the last mostly in a few cases. Cross-sections typically moved under twofold, but at worst by over 10⁵ (in Ge). By the later, fuller set of those repeats, about one in nine distances between the minima, and one in seven Huang–Rhys factors, moved by 10% or more. Searching 26 crossings in all coordinates changed their barriers by about 20% of their mean, and lowered 5 by over 0.1 eV. In a small cell, VASP's HSE06 repeated 172 sums of the two relaxation energies to 0.3% of their mean in the wider gaps, and to 0.5% in the narrower. In one more it ended in another electronic state, and was 55% higher. A barrier that rests on an extended curve is rough. Searching 47 defects again, with three times the random moves, found a state that was over 0.1 eV lower at 5 of their 154 stable charges (3%), all in oxides.", "definitions": "Q is the mass-weighted distance along the straight line from the higher charge's minimum (x = 0) to the lower's (x = 1). A charge's relaxation energy is its energy at the other's structure above its own minimum. Its phonon energy is from the cell's curvature along Q about that minimum, and its Huang–Rhys factor counts the phonons in its relaxation. A barrier on the curves is the least classical energy at which the two states meet, with the carrier at its band's edge. Tunnelling or a crossing off the line can make a real activation energy far lower, and a repulsive centre's field adds to it. Marcus's is (released − λ)²/4λ, for the mean relaxation energy λ, where the two are within twofold. A capture is inverted if it releases more than the final charge's relaxation energy. Light's energies are vertical ones, between the level and that band's edge. They're given where they lie in the gap and both charges keep the carrier on the defect, and don't show that it glows. A width is at half height, for a Gaussian. It takes one vibration along the line for all those in the cell, and so is narrower than they would give wherever soft and stiff ones both take part. A cross-section is for direct capture by many phonons alone, into one final structure, and is the coefficient over √(3kT/m), with the density-of-states mass. It leaves out capture through excited or hydrogen-like states, other vibrations, Auger capture and light, so a real one can be far larger. The carrier is taken to be in its band, though many oxides trap holes by themselves. A host's atom between the sites, with an empty site beside it, has sometimes just swung aside by about 1 Å, with its bonds whole. A small v is a vacancy.", "notes_with_values_in_HSE06_unless_they_name_another_method": ["Some of these results are doubtful; see the notes after them."], "band_gap_eV": {"HSE06": 5.3, "DD-r²SCAN": 5.59, "HISS": 6.02, "r²SCAN": 4.36}, "level_above_valence_band_eV": {"HSE06": 5.15, "DD-r²SCAN": 5.3, "HISS": 5.6, "r²SCAN": 4.57}, "distance_between_the_minima_u½Å": {"HSE06": 0.54, "DD-r²SCAN": 0.63, "HISS": 0.74, "r²SCAN": 0.47}, "longest_move_of_an_atom_Å": {"HSE06": 0.11, "DD-r²SCAN": 0.13, "HISS": 0.15, "r²SCAN": 0.1}, "states": [{"charge": -1, "net_spin_μB": 2, "structure_in_HSE06": "One F lies 0.50 Å from a 4-fold site of C, with 1 C at 1.31 Å.", "relaxation_energy_eV": {"HSE06": 0.11, "DD-r²SCAN": 0.12, "HISS": 0.13, "r²SCAN": 0.09}, "phonon_energy_meV": {"HSE06": 55, "DD-r²SCAN": 49, "HISS": 42, "r²SCAN": 58}, "Huang_Rhys_factor": {"HSE06": 1.9, "DD-r²SCAN": 2.5, "HISS": 3.2, "r²SCAN": 1.6}}, {"charge": -2, "net_spin_μB": 1, "structure_in_HSE06": "One F lies 0.52 Å from a 4-fold site of C, with 1 C at 1.30 Å.", "relaxation_energy_eV": {"HSE06": 0.12, "DD-r²SCAN": 0.14, "HISS": 0.18, "r²SCAN": 0.09}, "phonon_energy_meV": {"HSE06": 58, "DD-r²SCAN": 55, "HISS": 53, "r²SCAN": 62}, "Huang_Rhys_factor": {"HSE06": 2.0, "DD-r²SCAN": 2.6, "HISS": 3.3, "r²SCAN": 1.4}}], "electron_capture": {"reaction": "F_C(-1) + e⁻ → F_C(-2)", "centre": "repulsive", "energy_released_eV": {"HSE06": 0.14, "DD-r²SCAN": 0.28, "HISS": 0.42, "r²SCAN": -0.21}, "barrier_rests_on_an_extended_curve_in": "HSE06, DD-r²SCAN and HISS", "barrier_on_the_curves_eV": {"HSE06": 0.0, "DD-r²SCAN": 0.03, "HISS": 0.06}, "Marcus's_barrier_eV": {"HSE06": 0.0, "DD-r²SCAN": 0.04, "HISS": 0.11, "r²SCAN": 0.26}, "emitted_light_eV": {"DD-r²SCAN": 0.14, "HISS": 0.25}, "absorbed_light_that_frees_the_carrier_eV": {"HSE06": 0.25, "DD-r²SCAN": 0.4, "HISS": 0.56}, "direct_multiphonon_cross_section_at_300_K_cm²": {"HSE06": 3.1e-19, "DD-r²SCAN": 3.2e-19, "HISS": 2e-19, "r²SCAN": 1.3e-23}, "its_range_among_the_hybrids_in_decades": 0.2, "in_HSE06": {"coupling_eV_per_u½Å": 0.023, "coupling_taken_at": "F_C(-2)", "Sommerfeld_factor_at_300_K": 0.00065, "coefficient_at_300_K_cm³_per_s": 5.2e-12, "cross_section_cm²": {"150 K": 3.5e-20, "450 K": 7.9e-19}, "its_activation_energy_near_300_K_eV": 0.07}}, "hole_capture": {"reaction": "F_C(-2) + h⁺ → F_C(-1)", "centre": "attractive", "energy_released_eV": {"HSE06": 5.15, "DD-r²SCAN": 5.3, "HISS": 5.6, "r²SCAN": 4.57}, "barrier_on_the_curves_eV": {"HSE06": "over 2.5", "DD-r²SCAN": "over 2.5", "HISS": "over 2.5", "r²SCAN": "over 2.5"}, "Marcus's_barrier_eV": {"HSE06": "over 2.5", "DD-r²SCAN": "over 2.5", "HISS": "over 2.5", "r²SCAN": "over 2.5"}, "emitted_light_eV": {"HSE06": 5.05, "DD-r²SCAN": 5.18, "HISS": 5.46}, "its_width_at_0_K_eV": {"HSE06": 0.18, "DD-r²SCAN": 0.18, "HISS": 0.18}, "absorbed_light_that_frees_the_carrier_eV": {"HSE06": 5.27, "DD-r²SCAN": 5.45, "HISS": 5.77}, "doubts_on_the_cross_section": "In HSE06 the capture releases over three times its relaxation energy, where one vibration gives far too little, and other routes usually take over. The coupling is that of one of several orbitals of nearly the same energy, so the carrier's own may differ. An attractive centre often captures much faster through its hydrogen-like states.", "direct_multiphonon_cross_section_at_300_K_cm²": {"HSE06": "under 1e-24", "DD-r²SCAN": "under 1e-24", "HISS": "under 1e-24", "r²SCAN": "under 1e-24"}, "in_HSE06": {"coupling_eV_per_u½Å": 0.037, "coupling_taken_at": "F_C(-1)", "Sommerfeld_factor_at_300_K": 32.0}}, "agreement_between_methods": {"the_level_lies": {"in the gap's upper half": "HSE06, DD-r²SCAN and HISS", "outside the gap": "r²SCAN"}, "the_lower_barrier_on_the_curves_is": {"the electron's": "HSE06, DD-r²SCAN, HISS and r²SCAN"}, "the_electron's_capture_is": {"inverted": "HSE06, DD-r²SCAN and HISS", "not inverted": "r²SCAN"}, "the_hole's_capture_is": {"inverted": "HSE06, DD-r²SCAN, HISS and r²SCAN"}, "range_of_λ_among_the_hybrids_as_percent_of_its_mean": 32}, "atoms_in_HSE06": {"orbital_that_takes_the_carrier": "By Löwdin's projections at x = 0.5 and one k-point, which can make like atoms differ, it has 35% on C3 (mostly p) and 31% on C4 (mostly p), and 5% on the half of the atoms that is furthest from the defect.", "bonds_and_near_distances_that_change_most_Å_from_-1_to_-2": ["C6–C3 1.482 → 1.463", "C8–C4 1.482 → 1.463", "C1–F1 1.313 → 1.295", "C7–C3 1.482 → 1.466", "C9–C4 1.482 → 1.466", "C10–C4 1.460 → 1.448"], "columns": "atom | place at x = 0, in Å from the defect's middle | move to x = 1, in Å | moments at x = 0 and 1, in μB", "nearest_atoms": ["F1 | 0.00 0.00 0.00 | 0.10 -0.04 -0.04 | 0.15 0.08", "C1 | 0.76 0.76 0.76 | 0.01 -0.01 -0.01 | 0.00 0.00", "C2 | 0.72 -1.34 -1.34 | 0.01 -0.01 -0.01 | 0.39 0.46", "C3 | -1.34 0.72 -1.34 | 0.00 0.01 -0.01 | 0.39 0.06", "C4 | -1.34 -1.34 0.72 | 0.00 -0.01 0.01 | 0.39 0.06", "C5 | -0.26 1.54 1.54 | -0.01 -0.01 -0.01 | 0.00 0.00", "C6 | -0.31 1.49 -2.07 | -0.01 0.00 0.00 | 0.02 0.00", "C7 | -2.08 1.49 -0.31 | 0.01 -0.01 -0.01 | 0.02 0.01", "C8 | -0.31 -2.08 1.49 | -0.01 0.00 0.00 | 0.02 0.00", "C9 | -2.08 -0.31 1.49 | 0.01 -0.01 -0.01 | 0.02 0.01", "C10 | -2.09 -2.09 -0.28 | 0.01 0.01 0.01 | 0.03 0.00"]}, "curves_in_HSE06": {"columns": "x | Q in u½Å | the cell's energy in eV above its own minimum, of F_C(-1) | of F_C(-2). Brackets mark a point that the curve leaves out, as one charge's electrons are changing their state there or before it, and a dash one that wasn't obtained.", "points": ["-4.88 | -2.64 | 2.611 | –", "-3.62 | -1.96 | 1.411 | –", "-2.39 | -1.29 | 0.604 | –", "-1.15 | -0.62 | 0.138 | (0.259)", "0.00 | 0.00 | 0.000 | 0.117", "0.25 | 0.14 | 0.007 | 0.066", "0.50 | 0.27 | 0.027 | 0.029", "0.75 | 0.41 | 0.060 | 0.007", "1.00 | 0.54 | 0.107 | 0.000", "2.09 | 1.13 | 0.474 | 0.143", "3.22 | 1.74 | 1.153 | 0.609", "4.33 | 2.34 | 2.149 | 1.414", "5.45 | 2.95 | 3.533 | 2.618"]}, "host_crystal": {"primitive_cell_Å": ["0.0000 1.7799 -1.7799", "-1.7799 -1.7799 0.0000", "0.0000 1.7799 1.7799"], "supercell_matrix": [[-3, 0, 3], [-3, 0, -3], [-3, -6, -3]], "nearest_image_Å": 10.7, "means_over_directions_in_r²SCAN": {"optical_permittivity": 5.78, "static_permittivity": 5.78}, "masses_of_one_band_and_valley_in_HSE06": {"electron": {"density_of_states": 0.48, "harmonic_mean": 0.37}, "hole": {"density_of_states": 0.61, "harmonic_mean": 0.33}}}, "notes_on_the_results": {"notes_with_values_in_HSE06_unless_they_name_another_method": ["In r²SCAN the level lies outside the gap, so one of the two charges would give up its carrier to a band.", "In r²SCAN the carrier changes its orbital on the defect between the minima. The curves keep to one orbital, so barriers beyond that change are less sure."]}, "run_times": ["HSE06 relaxation and search for lower electronic states in our DFT code, 3 runs (216 atoms): 32 to 41 s each on one H100.", "HSE06 in our DFT code: both charges' relaxations, the points of both curves, and the searches for lower electronic states (216 atoms): 357 s on one H100.", "HSE06 relaxation of the perfect supercell, and band edges in the primitive cell, in our DFT code (216 atoms): 13 s on one H100.", "HSE06 electron–phonon couplings with the band edges in our DFT code (216 atoms): 232 s on one H100.", "DD-r²SCAN in our DFT code: both charges' relaxations, the points of both curves, and the searches for lower electronic states (216 atoms): 399 s on one H100.", "DD-r²SCAN relaxation of the perfect supercell, and band edges in the primitive cell, in our DFT code (216 atoms): 15 s on one H100.", "HISS in our DFT code: both charges' relaxations, the points of both curves, and the searches for lower electronic states (216 atoms): 356 s on one H100.", "HISS relaxation of the perfect supercell, and band edges in the primitive cell, in our DFT code (216 atoms): 24 s on one H100.", "r²SCAN in our DFT code: both charges' relaxations, the points of both curves, and the searches for lower electronic states (216 atoms): 1,311 s on 32 vCPUs (AMD EPYC).", "r²SCAN relaxation of the perfect supercell, and band edges in the primitive cell, in our DFT code (216 atoms): 71 s on 32 vCPUs (Intel Xeon)."]}